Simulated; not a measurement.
{"formula": "La5Sn2Sb2", "space_group": "Cmce", "property": "magnetic ground state among collinear orders", "method": {"name": "r²SCAN+rVV10", "program": "dft", "known_error": "On metals with no moment on V to Ni or in an f shell in our tests, it told rightly whether a magnet has a net moment or is an antiferromagnet in 4 of 7, gave moments to 7 of 18 that have no magnetic order, and made weak magnets' moments several times too large. Its competing phases and elements may have used any of our builds. Put on one zero, their energies agreed within 0.13 meV per atom in nine of ten, but about one magnetic run in fifty ended in another state."}, "notes": ["The moments are spins alone, and a site's is that within a sphere whose radius is about 0.4 of its atom's shortest bond.", "A label such as La1 counts that element's sites, in the structure's order.", "The values with spin–orbit coupling rest on a further run, with no atom moved and the spins started along c. All the others leave it out.", "The polarisation is averaged over about 0.1 eV."], "caution": "Some of these results are doubtful; see the notes after them.", "values": {"magnetic_order": "ferromagnetic", "kind_of_order_is_decided_in_this_method": true, "net_moment_μB_per_formula_unit": 0.93, "magnetisation_T": 0.036, "site_moments_μB": {"La1": 0.16, "La2": 0.07}, "spin_polarisation_at_fermi_level_percent": 28, "with_spin_orbit": {"net_spin_moment_μB_per_formula_unit": 0.83}, "without_it_on_the_same_k_points": {"net_spin_moment_μB_per_formula_unit": 0.83}, "list_of_orders": [{"order": "parallel spins", "energy_meV_per_magnetic_atom": 0}, {"order": "no moments", "energy_meV_per_magnetic_atom": 11.2}]}, "structure": {"cell": {"a": 16.19, "b": 8.531, "c": 8.594}, "sites": [["La", "4a", 0, 0, 0], ["La", "16g", 0.1374, 0.1735, 0.3308], ["Sn", "8f", 0, 0.127, 0.6274], ["Sb", "8d", 0.2036, 0, 0]], "relaxed_in": "r²SCAN+rVV10", "starting_structure": "a calculated one from the Alexandria database"}, "ground_state": {"method": "r²SCAN+rVV10", "program": "dft", "energy_above_hull_meV_per_atom": 0}, "notes_on_the_results": {"notes": ["By their coarse meshes of k-points, the list's energies can be several meV off.", "DFT often gives a metal weak moments that the real one lacks, so this one's may not be real.", "This is the lowest state found from nine collinear starts. The list's distances and energies, per magnetic atom, are from rougher runs with fewer k-points, on the structure relaxed from parallel spins. With the full k-points, and relaxed only where that promised a gain, the best other state lies 12.6 meV per magnetic atom higher. Most of the moment lies outside the spheres of the atoms that count as magnetic, so these energies aren't couplings between those atoms' spins. The atoms that count as magnetic here are 1/5 of the La."]}}